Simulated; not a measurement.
{"title": "Cl₂ breaking the Si–Ge dimer bond of (*Ge)₂(*GeH)SiH, on Si₀.₅Ge₀.₅(100)-(2×1), with one H on each dimer atom, at site 4", "sort": "cleavage of a dimer bond", "process": "chemical etching, by neutral molecules or atoms in a vacuum, with no ions, light or solvent", "equation": "(*Ge)₂(*GeH)SiH + Cl₂(g) → (*Ge)₂SiHCl + *GeHCl", "notation": "A star marks an atom that is bound to the rest of the solid, a dot a dangling bond, and (g) one molecule or atom in the gas.", "surface": "Si₀.₅Ge₀.₅(100)-(2×1), with one H on each dimer atom.", "molecules": ["Cl₂, chlorine"], "series": [{"series": "A molecule breaks one of a surface atom's bonds (the proton's relay: none; the surface: Si₀.₅Ge₀.₅(100)-(2×1), with one H on each dimer atom; the site: 4; the bond: to *GeH (a dimer bond); the atom's end groups: H; the atom's bonds to the solid: 3)", "what_changes": "the etchant", "here": "Cl₂"}, {"series": "A molecule breaks one of a surface atom's bonds (the etchant: Cl₂; the proton's relay: none; the surface: Si₀.₅Ge₀.₅(100)-(2×1), with one H on each dimer atom; the site: 4; the atom's end groups: H; the atom's bonds to the solid: 3; the kind of bond: one to the solid)", "what_changes": "the bond", "here": "to *GeH (a dimer bond)"}, {"series": "A molecule breaks one of a surface atom's bonds (the etchant: Cl₂; the proton's relay: none; the atom's end groups: H; the atom's bonds to the solid: 3; the kind of bond: one to the solid)", "what_changes": "the surface and its site, and where an atom has unlike bonds the one that breaks", "here": "Si₀.₅Ge₀.₅(100)-(2×1), with one H on each dimer atom; site 4; (*Ge)₂(*GeH)SiH; bond to *GeH (a dimer bond)"}], "method": {"slab": "The slab was cut from the bulk crystal, with 7 atomic layers and an H-capped back. The lowest 2 layers and their H are held. For this record DFT relaxed all but the 32 held atoms of the slab's 80 (Ge₂₈Si₂₈H₂₄), in a periodic cell of 11.07 by 11.07 Å at 90° (1.22 nm²) that is 27.5 Å high.", "dft": "Plane-wave PAW DFT, with a cutoff of 510 eV (around which the plane waves fade out), a 2×2 mesh of k-points shifted from Γ by 0.5 and 0.5 of a step, Gaussian smearing of 0.01 eV and a dipole correction. Each gas is one molecule in a box, at the same cutoff. Structures were converged on r²SCAN+rVV10's own forces, to 0.03 eV/Å unless a doubt says otherwise, by our optimiser, in which a learned potential only chooses the next point. Each energy is then a single point with a search for lower electronic states, magnetic ones included. The values in HSE06-D3(BJ), rev-vdW-DF2 and RPBE are such single points on r²SCAN+rVV10's structures, and not those methods' own minima or saddles. RPBE has no dispersion term, so can put a state that dispersion binds, as it does a large adsorbed molecule, far too high.", "search": "Paths were searched with the potential PET-MAD (PET-MAD-S 1.6, learned from r²SCAN without spin), with D3(BJ) added. From 1 choice of reacting atoms it relaxed 106 poses with the bonds half made, tried to climb from 14 of them to saddles, and drove the bonds from 10 other starts, and found 4 paths, repeats included. The lowest paths, if any, were then tried in DFT. Each saddle has a negative curvature in DFT, and was followed down on both sides. A lower path, or another reaction altogether, may exist. Any barrier between the gas and the path's start wasn't searched for in DFT. Beside those counts, a second search from 28 new starts, with another learned potential, offered DFT no further path. Paths that begin after some other reaction were refused. That was so for 15 of the first search's tries, so another reaction may come first. The lowest product was also sought by a second search, from new starts. Products with no other broken bond were also sought from every side of the bond. DFT also relaxed an adsorbed form that an earlier search had met on this surface, for this step or another. That gave the adsorbed complex. The searches for paths gave DFT none of this step. In a further try DFT led the etchant to the bond along 2 open lines, which PET-MAD had helped to choose. On a line, one of the etchant's atoms was held near points 0.2 Å apart while the rest relaxed roughly, and was then let go. Saddles were sought freely from the humps of any line that ended as asked. Of 2 starts, 1 gave the step's new bonds with no other change, and none took the etchant to another atom or bond. The path that is given came from that try.", "clusters": "A value “on a cluster” is the slab's in HSE06-D3(BJ), plus the named method's less HSE06-D3(BJ)'s on H14Cl2Ge5Si4, which is cut from each structure around the reacting atoms, with H on its 12 cut bonds. A gas is its own cluster. Those runs are the DFT code's, all-electron and scalar-relativistic, with the functionals in x2c-TZVPPall with added diffuse functions, and with no counterpoise correction. Whatever the cluster leaves out, such as most of a molecule's binding by dispersion, stays the hybrid's. As a test of the cut, the change from r²SCAN+rVV10 to HSE06-D3(BJ) in the barrier differs by 0.00 eV between cluster and slab, or 1% of that value. The lowest product has a cluster of its own, around its reacting atoms and any other changed bonds, which is cut from the surface before the step too. No test of that cut is given.", "zero_point_terms": "They are harmonic, from the vibrations of 14 atoms at and around the reacting bonds, with all the others held.", "warnings": "The optimiser's points go through the program's interface for dynamics, which can warn of a trajectory's energy whenever the search jumps to an unrelated structure. A real change of electronic state at a given structure shows against its single point, and is then listed as a doubt."}, "known_errors": ["Where 17 saddles from the same search were set against experiments, mostly for small molecules on silicon and metals, r²SCAN+rVV10's energy from the gas was off by 0.38 eV on average (70% of their mean size), and too low in 16. Against seven measured activation energies of eliminations from silanes, halodisilanes and germanes in the gas, r²SCAN+rVV10 with zero-point terms was off by 0.18 eV on average (8%), and missed our mark on the changes between like reactions (0.28 eV off, or about 100% of their mean size). On those molecules ωB97M-V (7%) and CCSD(T) (5%) met our marks. The highest step of one atom's removal didn't predict the measured activation energies of eight whole etches of Si and SiO₂, and missed our mark. Three of those, all by halogens or their atoms, had a stage for which no path to a stable product was found, and the other five were off by 0.8 eV on average (about 80%).", "In a random 44 steps with a whole barrier, a harder search from another seed moved that by a mean 0.04 eV (3%), and lowered no highest saddle by over 0.05 eV, but in two it found only a barrier 0.3 or 0.5 eV (5 or 48%) higher. Of eight with a partial or stray path, it lowered one by 1.05 eV (75% of those barriers' mean). Of 11 with no barrier, it gave a saddle in one. ", "Energies are electronic ones, extrapolated to no smearing, with no zero-point, thermal or entropy terms and no spin–orbit coupling. They hold for this slab and coverage, and the slab's size wasn't varied for this case."], "doubts": ["In this step both of the molecule's halves form new bonds. A step in which one atom is taken and the rest escapes as a radical wasn't searched, and may be easier.", "The alloy is one random arrangement, with each layer half Ge and every dimer Si–Ge, whereas Ge gathers at a real face."], "reacting_bonds": {"mechanism_searched": "The reacting Si atom gains Cl, and the Ge atom from which it parts gains Cl.", "site_and_mechanism": "directly", "bonds_to_form": ["Si53–Cl81", "Ge50–Cl82"], "bonds_to_break": ["Cl81–Cl82", "Si53–Ge50"]}, "outcome": "One saddle was found on the path. A free etchant may well be drawn to another atom first. At the saddle the atoms of one new bond are still 4.7 Å apart. The molecule's second half reaches its atom only as the structure relaxes, on a stretch where no other spin state was tried. It may well land elsewhere, or escape.", "values": [{"quantity": "barrier", "definition": "The energy of the saddle less that of the adsorbed complex. The path itself starts 0.05 eV above the latter, and no barrier between those two was calculated.", "eV": {"r²SCAN+rVV10": 0.34, "HSE06-D3(BJ)": 0.52, "rev-vdW-DF2": 0.27, "RPBE": 0.39, "ωB97M-V on a cluster": 0.89}, "agreement": "The slab's 3 methods with dispersion span 0.25 eV, or 74% of r²SCAN+rVV10's value.", "zero_point_term_to_add_eV": {"r²SCAN+rVV10": 0.02}}, {"quantity": "saddle's energy from the gas", "definition": "The energy of the saddle less that of the reactants apart. It's negative where the saddle lies below the gas's level.", "eV": {"r²SCAN+rVV10": 0.05, "HSE06-D3(BJ)": 0.24, "rev-vdW-DF2": -0.06, "RPBE": 0.44, "ωB97M-V on a cluster": 0.62}, "agreement": "The slab's 3 methods with dispersion disagree on the sign, and span 0.30 eV. RPBE, without dispersion, has the same sign as r²SCAN+rVV10.", "zero_point_term_to_add_eV": {"r²SCAN+rVV10": 0.01}}, {"quantity": "reverse barrier", "definition": "The energy of the saddle less that of the path's end.", "eV": {"r²SCAN+rVV10": 3.25, "HSE06-D3(BJ)": 3.44, "rev-vdW-DF2": 2.89, "RPBE": 2.78, "ωB97M-V on a cluster": 3.9}, "agreement": "The slab's 3 methods with dispersion span 0.55 eV, or 17% of r²SCAN+rVV10's value.", "zero_point_term_to_add_eV": {"r²SCAN+rVV10": -0.04}}, {"quantity": "largest rise", "definition": "Each method's own largest rise from one state to a later one, between the reactants and the products, among the states that it calculated. In r²SCAN+rVV10 it's from the adsorbed complex to the saddle.", "eV": {"r²SCAN+rVV10": 0.34, "HSE06-D3(BJ)": 0.52, "rev-vdW-DF2": 0.27, "RPBE": 0.44, "ωB97M-V on a cluster": 0.89}, "agreement": "The slab's 3 methods with dispersion span 0.25 eV, or 74% of r²SCAN+rVV10's value.", "zero_point_term_to_add_eV": {"r²SCAN+rVV10": 0.02}}, {"quantity": "adsorption energy", "definition": "The energy of the adsorbed complex less that of the reactants apart. It's negative where the gas binds, before it reacts. Only places near the reacting sites were searched.", "eV": {"r²SCAN+rVV10": -0.29, "HSE06-D3(BJ)": -0.28, "rev-vdW-DF2": -0.33, "RPBE": 0.05, "ωB97M-V on a cluster": -0.27}, "agreement": "The slab's 3 methods with dispersion agree on the sign, and span 0.05 eV, or 17% of r²SCAN+rVV10's value. RPBE, without dispersion, has the opposite sign to r²SCAN+rVV10.", "zero_point_term_to_add_eV": {"r²SCAN+rVV10": -0.01}}, {"quantity": "reaction energy", "definition": "The energy of the path's end less that of the reactants apart. It's negative where the step releases energy. The product is the minimum in which this path ends, and may not be the lowest.", "eV": {"r²SCAN+rVV10": -3.21, "HSE06-D3(BJ)": -3.2, "rev-vdW-DF2": -2.95, "RPBE": -2.33, "ωB97M-V on a cluster": -3.28}, "agreement": "The slab's 3 methods with dispersion agree on the sign, and span 0.26 eV, or 8% of r²SCAN+rVV10's value. RPBE, without dispersion, has the same sign as r²SCAN+rVV10.", "zero_point_term_to_add_eV": {"r²SCAN+rVV10": 0.05}}, {"quantity": "reaction energy to the lowest product found", "definition": "The same equation's energy, to the lowest product of a separate search over sites and conformers, which a learned potential proposed and DFT relaxed. No path to that product was calculated. This case's series take this value. Its route or site: directly. In it Ge50 is bonded to H74, Cl82, Si47 and Si42; Si53 is bonded to H77, Cl81, Ge46 and Ge45; Cl81 is bonded to Si53; Cl82 is bonded to Ge50.", "eV": {"r²SCAN+rVV10": -3.36, "HSE06-D3(BJ)": -3.37, "rev-vdW-DF2": -3.1, "RPBE": -2.51, "ωB97M-V on a cluster": -3.43}, "agreement": "The slab's 3 methods with dispersion agree on the sign, and span 0.27 eV, or 8% of r²SCAN+rVV10's value. RPBE, without dispersion, has the same sign as r²SCAN+rVV10."}], "rate_constants": {"about": "log₁₀ of rates in s⁻¹ over one saddle at one site, by harmonic transition-state theory. Each takes its method's energies, and r²SCAN+rVV10's quantum vibrations of the atoms that the zero-point terms cover, with those under 50 cm⁻¹ raised to that. The spread is that of the methods with dispersion. It isn't the whole error, since tunnelling, other paths, anharmonic motion and the other atoms' entropy are left out. None is given where a barrier is too low for the theory, or from a molecule that the method binds by under 3kT. They haven't been checked against measurements, and aren't rates of growth or etching.", "tables": [{"of": "From the gas over the saddle. It's for a free site and an ideal gas at 1 Torr, and holds while adsorbed molecules mostly desorb again. None is given where they would mostly fill the site.", "rates": [{"celsius": 25, "log10_per_second": {"r²SCAN+rVV10": 1.2, "HSE06-D3(BJ)": -2.0, "rev-vdW-DF2": 3.1, "RPBE": -5.5, "ωB97M-V on a cluster": -8.5}, "spread_in_decades": 11.6}, {"celsius": 250, "log10_per_second": {"r²SCAN+rVV10": 2.0, "HSE06-D3(BJ)": 0.1, "rev-vdW-DF2": 3.0, "RPBE": -1.9, "ωB97M-V on a cluster": -3.6}, "spread_in_decades": 6.6}, {"celsius": 600, "log10_per_second": {"r²SCAN+rVV10": 2.5, "HSE06-D3(BJ)": 1.4, "rev-vdW-DF2": 3.1, "RPBE": 0.2, "ωB97M-V on a cluster": -0.8}, "spread_in_decades": 3.9}]}, {"of": "From the adsorbed complex over the saddle. The molecule can desorb instead, so this doesn't rank gases by how readily they react.", "rates": [{"celsius": 25, "log10_per_second": {"r²SCAN+rVV10": 6.3, "HSE06-D3(BJ)": 3.3, "rev-vdW-DF2": 7.5, "RPBE": null, "ωB97M-V on a cluster": -3.0}, "spread_in_decades": 10.5}, {"celsius": 250, "log10_per_second": {"r²SCAN+rVV10": 9.0, "HSE06-D3(BJ)": 7.2, "rev-vdW-DF2": 9.7, "RPBE": null, "ωB97M-V on a cluster": 3.6}, "spread_in_decades": 6.1}, {"celsius": 600, "log10_per_second": {"r²SCAN+rVV10": 10.4, "HSE06-D3(BJ)": 9.3, "rev-vdW-DF2": 10.8, "RPBE": null, "ωB97M-V on a cluster": 7.2}, "spread_in_decades": 3.6}]}, {"of": "Backwards from the path's end over the saddle.", "rates": [{"celsius": 25, "log10_per_second": {"r²SCAN+rVV10": -41.7, "HSE06-D3(BJ)": -44.9, "rev-vdW-DF2": -35.6, "RPBE": -33.6, "ωB97M-V on a cluster": -52.7}, "spread_in_decades": 17.1}, {"celsius": 250, "log10_per_second": {"r²SCAN+rVV10": -18.2, "HSE06-D3(BJ)": -20.0, "rev-vdW-DF2": -14.7, "RPBE": -13.6, "ωB97M-V on a cluster": -24.5}, "spread_in_decades": 9.8}, {"celsius": 600, "log10_per_second": {"r²SCAN+rVV10": -5.7, "HSE06-D3(BJ)": -6.8, "rev-vdW-DF2": -3.6, "RPBE": -2.9, "ωB97M-V on a cluster": -9.4}, "spread_in_decades": 5.8}]}]}, "states": {"about": "All of these are r²SCAN+rVV10's, unless a key names another method. An atom's number is its place in the cell, and a bonded neighbour is any atom within about 1.3 times the sum of the covalent radii, which at a saddle can be a mere contact. Energies count from the surface before the step, with any arriving gas far away. An imaginary wavenumber is from DFT's curvature along a direction that the optimiser's model gave, so its size is a lower limit. Stiff vibrations are the harmonic ones above 1300 cm⁻¹, of the atoms around the reacting bonds alone. Bader's charges are left out where their basins were doubtful, and on a slab with covalent bonds between like atoms, where their signs can mislead. Löwdin's are on another scale, and are too positive by the electrons that their orbitals miss, as their mean shows. A slab's gap and edges are those of the whole thin slab at its k-points, surface states and underside included, so they aren't the material's own. Those points omit Γ, so they can overstate even the slab's gap, and serve only to compare states. Where a molecule has no bound empty level, its LUMO is a state of its box. The dipole is the whole cell's, and is positive where its positive end is on top.", "in_order": [{"state": "the surface before the step", "is": "a minimum", "lengths_Å": {"Si53–Ge50": 2.44}, "stiff_vibrations_per_cm": [2054, 2063, 2159, 2161], "bonded_neighbours_Å": {"Ge50": "H74 1.54, Si47 2.40, Si42 2.41, Si53 2.44", "Si53": "H77 1.49, Ge46 2.38, Ge45 2.39, Ge50 2.44"}, "loewdin_charges_e": {"Ge50": 0.02, "Si53": 0.23, "mean of all atoms": 0.03}, "gap_eV": {"r²SCAN+rVV10": 1.68, "HSE06-D3(BJ)": 2.07}, "band_edges_from_the_vacuum_eV": {"r²SCAN+rVV10": {"highest_filled": -5.06, "lowest_empty": -3.38}, "HSE06-D3(BJ)": {"highest_filled": -5.27, "lowest_empty": -3.2}}, "dipole_e_Å": 0.01}, {"state": "the arriving gas", "is": "a molecule of Cl₂", "lengths_Å": {"Cl81–Cl82": 1.99}, "bonded_neighbours_Å": {"Cl81": "Cl82 1.99", "Cl82": "Cl81 1.99"}, "loewdin_charges_e": {"Cl81": 0.05, "Cl82": 0.05, "mean of all atoms": 0.05}, "homo_lumo_gap_eV": {"r²SCAN+rVV10": 3.47, "HSE06-D3(BJ)": 4.75}}, {"state": "the adsorbed complex", "is": "a minimum off the path, the lowest that was found with the gas whole, which may lie at another site", "energy_eV": -0.29, "lengths_Å": {"Cl81–Cl82": 2.08, "Cl82–H76": 1.96, "Cl82–Ge52": 3.24}, "stiff_vibrations_per_cm": [1779, 2069, 2167, 2176], "bonded_neighbours_Å": {"Ge52": "H76 1.58, Ge44 2.44, Ge45 2.44, Si49 2.45", "H76": "Ge52 1.58", "Cl81": "Cl82 2.08", "Cl82": "Cl81 2.08"}, "loewdin_charges_e": {"Ge52": 0.12, "H76": -0.01, "Cl81": -0.07, "Cl82": 0.01, "mean of all atoms": 0.03}, "gap_eV": {"r²SCAN+rVV10": 1.17, "HSE06-D3(BJ)": 1.73}, "dipole_e_Å": -0.24}, {"state": "the path's start", "is": "a minimum", "energy_eV": -0.24, "lengths_Å": {"Si53–Cl81": 5.26, "Ge50–Cl82": 3.26, "Cl81–Cl82": 2.03, "Si53–Ge50": 2.44}}, {"state": "the saddle", "is": "a saddle", "energy_eV": 0.05, "lengths_Å": {"Si53–Cl81": 4.65, "Ge50–Cl82": 2.73, "Cl81–Cl82": 2.26, "Si53–Ge50": 2.72}, "angles_deg": {"Cl82–Cl81–Si53": 17, "Ge50–Si53–Cl81": 77, "Cl81–Cl82–Ge50": 150, "Si53–Ge50–Cl82": 57}, "imaginary_wavenumber_per_cm": 121, "stiff_vibrations_per_cm": [2073, 2100, 2178, 2190], "bonded_neighbours_Å": {"Ge50": "H74 1.53, Si42 2.41, Si47 2.42, Cl82 2.73", "Si53": "H77 1.49, Ge45 2.40, Ge46 2.42, Cl82 2.59", "Cl81": "Cl82 2.26", "Cl82": "Cl81 2.26, Si53 2.59, Ge50 2.73"}, "loewdin_charges_e": {"Ge50": 0.12, "Si53": 0.29, "Cl81": -0.23, "Cl82": -0.01, "mean of all atoms": 0.03}, "gap_eV": {"r²SCAN+rVV10": 0.89, "HSE06-D3(BJ)": 1.29}, "dipole_e_Å": -0.54}, {"state": "the path's end", "is": "a minimum", "energy_eV": -3.21, "lengths_Å": {"Si53–Cl81": 2.06, "Ge50–Cl82": 2.18, "Cl81–Cl82": 3.24, "Si53–Ge50": 4.66}, "stiff_vibrations_per_cm": [2054, 2074, 2164, 2173], "bonded_neighbours_Å": {"Ge50": "H74 1.54, Cl82 2.18, Si47 2.38, Si42 2.39", "Si53": "H77 1.49, Cl81 2.06, Ge46 2.39, Ge45 2.39", "Cl81": "Si53 2.06", "Cl82": "Ge50 2.18"}, "loewdin_charges_e": {"Ge50": 0.35, "Si53": 0.54, "Cl81": -0.22, "Cl82": -0.27, "mean of all atoms": 0.03}, "gap_eV": {"r²SCAN+rVV10": 1.69, "HSE06-D3(BJ)": 2.09}, "dipole_e_Å": -0.26}]}, "structures": {"about": "Positions in Å of the reacting groups and the atoms that hold them, with the vacuum along +z. The minima and saddles are r²SCAN+rVV10's. The slab is periodic in its plane, so two bonded atoms may be printed a cell apart.", "the path's start": "Si42 6.98 6.83 13.86; Ge45 9.63 4.24 13.86; Ge46 12.36 6.99 13.92; Si47 9.79 9.62 13.90; Ge50 8.82 7.78 15.09; Si53 10.54 6.05 15.13; H74 8.42 8.20 16.54; H77 10.89 5.67 16.53; Cl81 7.46 5.00 19.27; Cl82 8.01 6.45 17.96", "the saddle": "Si42 6.98 6.82 13.86; Ge45 9.63 4.22 13.89; Ge46 12.31 7.03 13.89; Si47 9.84 9.62 13.86; Ge50 8.71 7.91 15.15; Si53 10.60 5.96 15.23; H74 8.18 8.63 16.39; H77 11.41 5.47 16.38; Cl81 7.86 4.91 18.83; Cl82 8.80 5.98 17.08", "the path's end": "Si42 6.92 6.86 13.83; Ge45 9.64 4.19 13.89; Ge46 12.39 6.98 13.98; Si47 9.76 9.70 13.89; Ge50 8.14 8.45 15.12; Si53 11.43 5.14 15.15; H74 7.16 9.41 15.81; H77 12.48 4.12 14.90; Cl81 11.34 5.10 17.21; Cl82 9.12 7.41 16.77"}, "run_times": ["search for the step's paths with the learned potential PET-MAD and D3(BJ), 2 runs (82 atoms): 1,689 to 2,022 s each on 16 vCPUs (AMD EPYC).", "starts for a second search with the learned potential PET-MAD and D3(BJ), 2 runs (82 atoms): 134 to 247 s each on 8 vCPUs (AMD EPYC, Intel Xeon).", "searches for saddles and their ends with a learned potential, and not DFT, 2 runs (82 atoms): 51 to 69 s each on one shared H100.", "r²SCAN+rVV10 relaxation, with the learned potential PET-MAD choosing the steps, 11 runs (80 to 82 atoms): 33 to 210 s each on 16 vCPUs (AMD EPYC, AMD EPYC 9755, Intel Xeon, Intel Xeon 6975P-C).", "r²SCAN+rVV10 single point, with a search for lower electronic states, 17 runs (80 to 82 atoms): 59 to 179 s each on 16 vCPUs (AMD EPYC, AMD EPYC 9755, Intel Xeon).", "r²SCAN+rVV10 relaxation of a molecule in the DFT code, with the learned potential PET-MAD choosing the steps (2 atoms): 10 s on 8 vCPUs (AMD EPYC).", "r²SCAN+rVV10 single point of a molecule in the DFT code, with a search for lower electronic states (2 atoms): 13 s on 8 vCPUs (AMD EPYC).", "r²SCAN+rVV10 search for saddles and their ends in the DFT code, with the learned potential PET-MAD choosing the steps, 2 runs (82 atoms): 3,055 to 6,106 s each on 16 vCPUs (AMD EPYC 9755, Intel Xeon).", "search for the lowest product with the learned potential PET-MAD and D3(BJ) (82 atoms): 134 s on 16 vCPUs (Intel Xeon).", "rev-vdW-DF2 single point of a molecule in the DFT code, with a search for lower electronic states (2 atoms): 9 s on 8 vCPUs (AMD EPYC).", "RPBE single point of a molecule in the DFT code, with a search for lower electronic states (2 atoms): 5 s on 8 vCPUs (AMD EPYC).", "HSE06-D3(BJ) single point of a molecule in the DFT code, with a search for lower electronic states (2 atoms): 9 s on 8 vCPUs (AMD EPYC).", "ωB97M-V single point of a molecule in the DFT code, with a search for lower electronic states (2 atoms): 19 s on 8 vCPUs (AMD EPYC).", "rev-vdW-DF2 single point, with a search for lower electronic states, 4 runs (80 to 82 atoms): 89 to 204 s each on 16 vCPUs (AMD EPYC, AMD EPYC 9755, Intel Xeon).", "RPBE single point, with a search for lower electronic states, 4 runs (80 to 82 atoms): 49 to 91 s each on 16 vCPUs (AMD EPYC, AMD EPYC 9755, Intel Xeon).", "HSE06-D3(BJ) single point, with a search for lower electronic states, 2 runs (80 to 82 atoms): 18 to 20 s each on one H100.", "ωB97M-V single point, with a search for lower electronic states (80 atoms): 41 s on one H200.", "HSE06-D3(BJ) single point, with a search for lower electronic states, 2 runs (82 atoms): 507 to 552 s each on 16 vCPUs (AMD EPYC, Intel Xeon).", "ωB97M-V single point, with a search for lower electronic states, 2 runs (82 atoms): 1,691 to 2,852 s each on 16 vCPUs (AMD EPYC, Intel Xeon).", "r²SCAN+rVV10 force constants by finite differences in the DFT code, 7 runs (80 to 82 atoms): 635 to 1,686 s each on 16 vCPUs (AMD EPYC, AMD EPYC 9755, Intel Xeon 6975P-C).", "r²SCAN+rVV10 force constants by finite differences in the DFT code (2 atoms): 23 s on 8 vCPUs (AMD EPYC).", "rev-vdW-DF2 single points on 3 structures in the DFT code, with a search for lower electronic states, 2 runs (82 atoms): 477 to 485 s each on 16 vCPUs (AMD EPYC 9755).", "RPBE single points on 3 structures in the DFT code, with a search for lower electronic states, 2 runs (82 atoms): 330 s each on 16 vCPUs (AMD EPYC 9755).", "HSE06-D3(BJ) single points on 3 structures in the DFT code, with a search for lower electronic states, 2 runs (82 atoms): 67 to 77 s each on one H100.", "search for open lines to the bond with the learned potential PET-MAD and D3(BJ) (82 atoms): 601 s on 16 vCPUs (AMD EPYC).", "r²SCAN+rVV10 search for a direct attack in the DFT code, with the learned potential PET-MAD choosing the steps, 2 runs (82 atoms): 608 to 1,420 s each on 16 vCPUs (Intel Xeon).", "first guesses at the step's saddles with the learned potential PET-MAD and D3(BJ) (82 atoms): 232 s on 16 vCPUs (AMD EPYC).", "relaxations with a learned potential, and not DFT (82 atoms): 31 s on one shared H100.", "checks of the proposed structures with the learned potential PET-MAD and D3(BJ) (82 atoms): 19 s on 8 vCPUs (Intel Xeon).", "search for an intact product with the learned potential PET-MAD and D3(BJ) (82 atoms): 313 s on 16 vCPUs (AMD EPYC).", "single points of a molecule or a capped cluster in HSE06-D3(BJ), ωB97M-V, r²SCAN+rVV10, in a triple-zeta basis, in the DFT code, 6 runs (2 to 25 atoms): 3 to 59 s each on 8 vCPUs (AMD EPYC, AMD EPYC 9755, Intel Xeon)."]}